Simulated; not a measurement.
{"film": "amorphous In–Ga–Zn oxide (In:Ga:Zn = 1:3:6)", "defect": "an oxygen vacancy", "series": "Oxygen vacancies in amorphous In–Ga–Zn oxide (In:Ga:Zn = 1:3:6), from site to site", "method": "Plane-wave PAW DFT in our DFT code, at the one k-point (¼, ¼, ¼) and at the film's own fixed lattice. r²SCAN found the structures, with the middle of a smooth cutoff at 330 eV in the searches and then at 540 eV. HSE06, DD-PBE0 and HISS are single points at those structures, at 510 eV. DD-PBE0 has 1/ε∞ = 0.288 of exact exchange, by the film's calculated ε∞, and HISS is a double range-separated hybrid. An even number of electrons was relaxed without spin, and then tested for a lower magnetic state in r²SCAN, but in the hybrids only at saddles with a narrow gap. \"HSE06, relaxed\" is no single point, but has each structure converged again in HSE06. At each charge DFT relaxed starting structures about the site, and for a full shell that stayed there a learned potential proposed more. The lowest form at the site was taken, which needn't be the lowest in the cell. Where hops were searched, it then settled, step by step, into any lower minimum that it reaches with its electrons kept, either over less than 0.2 eV or, if that minimum is no hop away, by a way no higher than its lowest hop. Values are for the settled form unless they say otherwise. A vacancy lies at that O site of the perfect film which is left over when all O are matched to those by the least movement, so it can move while trapped electrons stay on some of the same metals. An ionised one often settles at another site, and its main level then includes that move. Annealing, which wasn't done, would let an ionised one find lower sites and the glass close up further about it, and so raise its levels. A formation energy has the Fermi level at the conduction edge, counts O from ½O₂ and H from ½H₂ at rest, and has Kumagai and Oba's correction for a charge's images. A level (q/q′) is the Fermi level at which those charges tie. Levels are counted from the same method's conduction edge in the perfect cell, with its atoms at rest, so a negative one is in the gap and a positive one in the band. That edge is at Γ, from a 2×2×2 mesh. Electrons that spread over more than a quarter of the atoms are the band's, and give no value. Atoms' shares and charges, lengths and harmonic wavenumbers are r²SCAN's. A free energy adds the ideal gas and three modes for each atom that comes or goes, and no other change in the film's vibrations or edges. To see whether the glass itself had relaxed, each full shell's form was undone, with any missing O put back in the best of up to 25 holes. A form one hop away wasn't, and may include such a gain. It's the end of one of the lowest few hops, and others may end lower. In, Ga and Zn count as bonded to O within 2.65, 2.35 and 2.5 Å, and to H within 2.45, 2.2 and 2.25. A bond to O is broken or made if it passes that by 0.15 Å on both sides. Coordinates are in Å from the O, the vacant site, the H or the middle of two H.", "film's_making": "The film is modelled by 8 cubic, periodic and stoichiometric cells of 154 atoms, with no surface and no hydrogen of their own. A learned potential cooled each from a melt, at 10 K/ps from 1,900 to 700 K, at no pressure. r²SCAN relaxed the cells to zero pressure, though a cube keeps a shear stress of about 1 GPa, and aged them: it put a vacancy (neutral, and +2) or a proton at each O, or a hydride beside each metal atom, relaxed, undid that and relaxed again, and kept any form that was over 0.04 eV lower with no O–O or metal–metal bond. A wider search can still find lower ones. A sputtered or ALD film isn't made so, and its structure may differ.", "known_errors": "At 34 sites r²SCAN's search was repeated with twice the effort and another seed. Of their 60 forms, 49 kept their energy within 0.05 eV. Seven came out lower, by up to 0.4 eV (about 30% of r²SCAN's gap), and four higher, by up to 0.75. Forms in five compositions were relaxed again in cells eight times as large, in r²SCAN at the lower cutoff and with no new search. Some bare vacancies then gave their electrons to the band, and fell by 0.4 to 1.5 eV (30% of r²SCAN's gap or more), so the small cell can hold forms that a film wouldn't. They were all three neutral ones whose filled level lay within 0.3 eV of the conduction edge, three of 13 from there to 0.7, and seven of nine at +1 within 0.6, but none of 13 deeper forms. With electrons kept at the defect, 39 levels moved by 0.05 eV (root mean square; 4% of that gap), and 81 formation energies by 0.06, but 20 others, in which more than five atoms move over 0.5 Å, by 0.18 (15%). At the same structures, 16 r²SCAN levels differed in VASP by 0.04 eV, and 40 formation energies by 0.07 (root mean squares; 3 and 5% of the gap). From each method's conduction edge, 29 levels lay on average 0.57 eV higher in r²SCAN than in the RPA with G₀W₀'s edge, and 0.40 higher in HSE06 (19 and 14% of G₀W₀'s gap). DD-PBE0's and HISS's differed from the RPA's by 2 and 5% of it (root mean squares), though their gaps are 17% wider. Where the ionised vacancy barely stays at its site, how far it settles depends on the search. ", "lab_check": "We found no measured thermodynamic level or formation energy of this defect in an amorphous film, so those and their trends with composition are unchecked. In crystalline ZnO, each method makes the vacancy deep, with no stable +1 charge, as is observed. Its filled level's depth there was 32% (1.0 eV) less than its absorption peak's energy in HSE06, which misses our bar of 0.8 eV, and 9 to 11% less in DD-PBE0 and HISS. With no bar set, 53 neutral vacancies' filled levels in amorphous InGaZnO₄ were compared with the mean optical depths of states in two sorts of transistor, which were put down to vacancies only by comparison with DFT. On average HSE06's were 17 and 31% too shallow, DD-PBE0's 36 and 13% too deep, and HISS's within 15%. HSE06's gap of amorphous InGaZnO₄ is 21% under measured ones, and DD-PBE0's and HISS's are 8 to 9% over.", "cell": {"atoms": "In7 Ga21 Zn42 O84", "side_Å": 12.36, "film's_density_g/cm³": 5.44}, "site": "cell 5, site 106 (GaZn3), an O that was chosen at random, apart from its cell's others", "that_O_in_the_perfect_film": {"its_metals_(and_how_many_O_each_has)": "Ga at 1.83 Å (4 O), Zn at 1.94 Å (4 O), Zn at 1.94 Å (4 O), Zn at 2.40 Å (5 O)", "Bader_charge_e": -1.3, "electron's_potential_energy_over_the_mean_at_O_eV": -0.02, "atoms_within_3.5_Å_xyz": "O 0.00 0.00 0.00; Ga -1.33 0.82 -0.96; Zn 0.42 0.55 1.81; Zn -0.03 -1.94 -0.06; Zn 1.37 1.81 -0.80; O 2.16 1.28 1.05; O -0.17 1.73 -2.18; O 0.04 -2.19 1.86; O -2.25 1.87 0.24; O -2.51 -0.28 -1.82; O -1.23 -2.58 -1.55; O 2.93 -0.83 -1.33; O -0.12 2.29 2.63"}, "cell's_gap_eV": {"r²SCAN": 1.35, "HSE06": 2.53, "DD-PBE0": 3.6, "HISS": 3.42, "HSE06, relaxed": 2.58}, "calculated_static_permittivity_in_the_correction": 11.7, "charges": [{"charge": "+2", "starting_structures": "28, of which 5 went to another place or bonding", "has_settled_at_another_O_site": {"its_metals_(and_how_many_O_each_has)": "Zn at 1.92 Å (4 O), Zn at 2.01 Å (5 O), In at 2.04 Å (5 O), Zn at 2.11 Å (5 O)", "Bader_charge_e": -1.28, "electron's_potential_energy_over_the_mean_at_O_eV": 0.53}, "from_the_chosen_site_Å": 8.82, "film's_change": {"furthest_move": "O by 3.20 Å", "move_over_0.5_Å": "10 O, 5 Zn and 1 Ga", "bonds_broken": "1 In–O, 5 Ga–O and 9 Zn–O", "bonds_made": "4 Ga–O and 7 Zn–O"}, "atoms_within_3.5_Å_xyz": "O -1.03 0.65 -0.73; In -0.83 -1.55 -0.26; Zn -0.83 1.13 1.26; O -0.23 -0.66 2.05; Zn 0.36 0.92 -2.11; Zn 1.69 -0.40 1.89; O 1.29 -2.46 -0.37; O 0.85 1.93 1.92; O 1.90 -0.22 -2.27; O 2.80 0.69 0.74; O -0.49 -1.88 -2.39; O 1.23 2.63 -1.15; Ga 2.06 2.56 0.54; O -2.95 -1.58 -0.41; Zn 3.29 -0.24 -0.92; Zn -2.69 1.42 -1.71", "formation_energy_eV": {"r²SCAN": 2.77, "HSE06": 3.15, "DD-PBE0": 4.13, "HISS": 4.21}, "of_which_the_images'_correction_in_r²SCAN_eV": 0.45, "a_lower_form_one_hop_away": {"hop": "the vacancy moves", "barrier_in_r²SCAN_eV": 0.85, "formation_energy_eV": {"r²SCAN": 2.45, "HSE06": 2.64, "DD-PBE0": 3.52, "HISS": 3.3, "HSE06, relaxed": 2.68}}, "formation_energy_at_the_chosen_site,_before_it_settles_eV": {"r²SCAN": 3.72, "HSE06": 4.01, "DD-PBE0": 4.95, "HISS": 5.0, "HSE06, relaxed": 4.05}}, {"charge": "+1", "starting_structures": "7, of which 2 gave electrons to the conduction band", "trapped_electrons": {"of_the_highest_filled_level": "Ga with 3 O has 27% (and gains 0.51 e), Zn with 3 O has 15% (and gains 0.19 e)", "closest_of_those_metals": "Ga–Zn at 2.79 Å, against 3.18 in the perfect film"}, "film's_change": {"furthest_move": "O by 1.27 Å", "move_over_0.5_Å": "3 O and 1 Zn", "bonds_broken": "1 Ga–O and 1 Zn–O", "bonds_made": "2 Zn–O"}, "trapped_electrons'_Kohn–Sham_level_eV": {"r²SCAN": -1.0, "HSE06": -1.73, "DD-PBE0": -2.72, "HISS": -2.41, "HSE06, relaxed": -1.64}, "formation_energy_eV": {"r²SCAN": 4.17, "HSE06": 4.33, "DD-PBE0": 4.86, "HISS": 5.09, "HSE06, relaxed": 4.34}, "of_which_the_images'_correction_in_r²SCAN_eV": 0.12}, {"charge": "0", "starting_structures": "34, of which 5 gave electrons to the conduction band", "trapped_electrons": {"of_the_highest_filled_level": "Ga with 3 O has 19% (and gains 0.73 e), Zn with 3 O has 17% (and gains 0.40 e)", "closest_of_those_metals": "Ga–Zn at 2.46 Å, against 3.18 in the perfect film"}, "film's_change": {"furthest_move": "O by 1.25 Å", "move_over_0.5_Å": "2 O, 1 Zn and 1 Ga", "bonds_broken": "1 Ga–O and 2 Zn–O", "bonds_made": "2 Zn–O"}, "atoms_within_3.5_Å_xyz": "Ga -0.94 0.41 -0.94; Zn -0.03 -1.73 -0.15; Zn 0.39 0.35 1.77; O 1.97 1.14 0.90; O -1.80 1.70 0.10; Zn 1.40 1.92 -0.90; O -0.03 -1.79 1.87; O -0.07 1.63 -2.20; O -2.37 -0.35 -1.90; O -1.31 -2.67 -1.50; O -0.13 2.16 2.55; O 2.96 -0.81 -1.37; Zn -1.01 3.13 1.09", "trapped_electrons'_Kohn–Sham_level_eV": {"r²SCAN": -0.85, "HSE06": -1.56, "DD-PBE0": -2.52, "HISS": -2.15, "HSE06, relaxed": -1.6}, "formation_energy_eV": {"r²SCAN": 3.63, "HSE06": 3.46, "DD-PBE0": 3.55, "HISS": 3.87, "HSE06, relaxed": 3.46}}], "level_(+2/0)_from_the_conduction_edge_eV": {"r²SCAN": 0.43, "HSE06": 0.16, "DD-PBE0": -0.29, "HISS": -0.17}, "that_level_with_the_lower_forms_one_hop_away_eV": {"r²SCAN": 0.59, "HSE06": 0.41, "DD-PBE0": 0.02, "HISS": 0.28, "HSE06, relaxed": 0.39}, "stable_charge_at_the_conduction_edge,_before_any_hop": {"r²SCAN": "+2", "HSE06": "+2", "DD-PBE0": "0", "HISS": "0"}, "those_methods_agree_on_it": false, "levels_with_every_charge_at_the_chosen_site_eV": {"(+2/0)": {"r²SCAN": -0.04, "HSE06": -0.27, "DD-PBE0": -0.7, "HISS": -0.57, "HSE06, relaxed": -0.29}, "(+2/+1)": {"r²SCAN": 0.45, "HSE06": 0.31, "DD-PBE0": -0.1, "HISS": 0.09, "HSE06, relaxed": 0.29}, "(+1/0)": {"r²SCAN": -0.53, "HSE06": -0.86, "DD-PBE0": -1.31, "HISS": -1.23, "HSE06, relaxed": -0.88}}, "correlation_energy_U_there,_the_second_electron's_level_less_the_first's_eV": {"r²SCAN": -0.98, "HSE06": -1.17, "DD-PBE0": -1.21, "HISS": -1.32, "HSE06, relaxed": -1.17}, "notes": ["At charge +2, relaxing in HSE06 led to another structure, with a move of 0.8 Å, so that has no value.", "At charge +2, it settled further once its search was pooled with another in this cell.", "At charge +2, the film doesn't go back once the defect is undone, but in r²SCAN stays 0.37 eV over where it began.", "In DD-PBE0 and HISS, the other charge is the stable one after that hop."], "note_on_the_runs": "A run of rough relaxations has up to four, with the time of all and the steps of the longest.", "run_times": ["rough r²SCAN relaxations of a search, in our DFT code, 42 runs (153 to 154 atoms): 52 to 765 s each on 8 vCPUs (AMD EPYC, Intel Xeon).", "relaxations with a learned potential, and not DFT, 2 runs (153 atoms): 6 to 8 s each on one shared H100.", "rough r²SCAN relaxations of a search, in our DFT code, 12 runs (153 to 154 atoms): 81 to 1,397 s each on 4 vCPUs (AMD EPYC, AMD EPYC 9755, Intel Xeon).", "r²SCAN relaxation and single point, in our DFT code, 6 runs (153 to 154 atoms): 116 to 564 s each on 8 vCPUs (AMD EPYC, AMD EPYC 9755).", "single points in HSE06, DD-PBE0, HISS, with the search for lower states, in our DFT code (153 atoms): 56 s on one H100.", "HSE06 relaxation and single point, in our DFT code (153 atoms): 21 s on one H100.", "single points in HSE06, DD-PBE0, HISS, with the search for lower states, in our DFT code, 4 runs (153 to 154 atoms): 33 to 106 s each on one H200.", "HSE06 relaxation and single point, in our DFT code, 4 runs (153 to 154 atoms): 18 to 46 s each on one H200.", "the molecule O₂ in each method, in our DFT code (2 atoms): 270 s on 8 vCPUs (AMD EPYC).", "r²SCAN force constants by finite differences, in our DFT code (154 atoms): 259 s on 8 vCPUs (AMD EPYC).", "r²SCAN relaxation and single point, in our DFT code (154 atoms): 11 s on one H200.", "single points in r²SCAN, HSE06, DD-PBE0, HISS, with the search for lower states, in our DFT code (154 atoms): 94 s on one H200.", "single points in HSE06, with the search for lower states, in our DFT code (154 atoms): 34 s on one H200."]}